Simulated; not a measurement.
{"formula": "BaPtGa4", "space_group": "Pmma", "property": "electric field gradients and quadrupole couplings", "method": {"name": "r²SCAN", "program": "dft", "known_error": "These runs use's own PAW data, which differ from the ground state's."}, "notes": ["The gradients are for atoms at rest. Vzz is the tensor's principal value of largest size. A coupling is the size of eQVzz/h, for the isotope's tabulated quadrupole moment Q (Stone, IAEA, INDC(NDS)-0833, 2021). A site's number counts its element's sites in the structure's order.", "Spin–orbit coupling is left out, which can move the gradients at and beside Pt. In our tests it moved some heavy elements' by next to nothing, and Bi's in Bi₂Se₃ by over half.", "We haven't compared a gradient at Pt with measurement, so the known error doesn't cover it."], "caution": "Some of these results are doubtful; see the notes after them.", "values": {"sites": {"Ba": {"Vzz_1e21_V_per_m2": -6.02, "asymmetry": 0.59, "isotope": "137Ba", "quadrupole_coupling_size_MHz": 34.4, "highest_NQR_line_MHz": 18.1}, "Pt": {"Vzz_1e21_V_per_m2": 6.45, "asymmetry": 0.6, "Vzz_axis": "along c"}, "Ga1": {"Vzz_1e21_V_per_m2": -15.8, "asymmetry": 0.29, "isotope": "69Ga", "quadrupole_coupling_size_MHz": 65.2, "highest_NQR_line_MHz": 33.0}, "Ga2": {"Vzz_1e21_V_per_m2": 1.48, "asymmetry": 0.15, "isotope": "69Ga", "quadrupole_coupling_size_MHz": 6.13, "highest_NQR_line_MHz": 3.08}, "Ga3": {"Vzz_1e21_V_per_m2": 6.36, "asymmetry": 0.46, "isotope": "69Ga", "quadrupole_coupling_size_MHz": 26.3, "highest_NQR_line_MHz": 13.6}}}, "structure": {"cell": {"a": 7.887, "b": 4.145, "c": 7.961}, "sites": [["Ba", "2e", 0.25, 0, 0.401], ["Pt", "2e", 0.25, 0, 0.8281], ["Ga", "2a", 0, 0, 0], ["Ga", "2f", 0.25, 0.5, 0.0639], ["Ga", "4j", 0.0638, 0.5, 0.7344]], "relaxed_in": "r²SCAN", "starting_structure": "a guess, made by putting other elements into a known structure and scaling its cell"}, "ground_state": {"method": "r²SCAN", "program": "dft", "energy_above_hull_meV_per_atom": 94, "magnetic_order": "none"}, "notes_on_the_results": {"notes": ["At Pt, a coarser mesh of k-points changes the gradient by 16%.", "By Löwdin's projections in the DFT code, Pt's d orbitals hold 8.94 electrons, and dxy + dx²−y² − (dxz + dyz)/2 − dz² is −0.08, with z along the axis of Vzz. These counts move charge from anions to cations, so they compare only between sites with like neighbours, and to about 0.03 electron. A positive imbalance makes Vzz more positive, but uneven p orbitals, which aren't counted, often outweigh it.", "The gradient at Pt is what is left of large parts that cancel.", "At Ba, Ga1, Ga2 and Ga3, a coarser mesh of k-points may change the gradient by up to a quarter, or by 0.04 × 10²¹ V/m² where it is small."]}, "run_times": {"this_property": ["r²SCAN single point with electric field gradients (12 atoms, 728 k-points): 47 s on 4 vCPUs (Intel Xeon).", "r²SCAN single point with electric field gradients on a coarser k-mesh as a check (12 atoms, 350 k-points): 52 s on 4 vCPUs (Intel Xeon).", "r²SCAN single point (12 atoms, 350 k-points): 14 s on 16 vCPUs (AMD EPYC).", "Together these used 10 vCPU-minutes."]}}